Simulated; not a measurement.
{"formula": "KHoMo2O8", "space_group": "Pbcn", "property": "electric field gradients and quadrupole couplings", "method": {"name": "r²SCAN", "program": "our DFT code", "known_error": "In our tests on 74 crystals, 83 quadrupole couplings of various elements lay typically 10% from the measured ones, and within 25% four times in five, though small ones can be far off."}, "notes": ["The gradients are for atoms at rest. Vzz is the tensor's principal value of largest size. A coupling is the size of eQVzz/h, for the isotope's tabulated quadrupole moment Q (Stone, IAEA, INDC(NDS)-0833, 2021). A site's number counts its element's sites in the structure's order.", "Any hyperfine field from the 4f moments of Ho is left out.", "The remaining notes are on the crystal's structure and ground state.", "Ho is calculated as trivalent, with its 4f electrons held in the core, so their moment and levels are left out. Its PAW file is pslibrary's, regenerated with an added f projector that was set by agreement with VASP.", "The gap in r²SCAN is usually too narrow, but the 4f levels that are left out, above all Pr's and Tb's, can really lie inside a wide gap, and make the real one narrower still."], "caution": "Some of these results are doubtful; see the notes after them.", "values": {"sites": {"K": {"Vzz_1e21_V_per_m2": 1.43, "asymmetry": 0.39, "Vzz_axis": "at 64° to its shortest bond (to O)", "isotope": "39K", "quadrupole_coupling_size_MHz": 2.09, "highest_NQR_line_MHz": 1.07}, "Ho": {"Vzz_1e21_V_per_m2": null}, "Mo": {"Vzz_1e21_V_per_m2": -8.73, "asymmetry": 0.42, "isotope": "95Mo", "quadrupole_coupling_size_MHz": 4.64, "highest_NQR_line_MHz": 1.35}, "O1": {"Vzz_1e21_V_per_m2": 0.74, "asymmetry": 0.8, "isotope": "17O", "quadrupole_coupling_size_MHz": 0.461, "highest_NQR_line_MHz": 0.126}, "O2": {"Vzz_1e21_V_per_m2": 2.54, "asymmetry": 0.79, "isotope": "17O", "quadrupole_coupling_size_MHz": 1.57, "highest_NQR_line_MHz": 0.431}, "O3": {"Vzz_1e21_V_per_m2": 3.05, "asymmetry": 0.59, "isotope": "17O", "quadrupole_coupling_size_MHz": 1.89, "highest_NQR_line_MHz": 0.534}, "O4": {"Vzz_1e21_V_per_m2": 3.25, "asymmetry": 0.6, "isotope": "17O", "quadrupole_coupling_size_MHz": 2.01, "highest_NQR_line_MHz": 0.567}}}, "structure": {"cell": {"a": 5.051, "b": 18.517, "c": 7.89}, "sites": [["K", "4c", 0, 0.2258, 0.25], ["Ho", "4c", 0, 0.996, 0.25], ["Mo", "8d", 0.0206, 0.3997, 0.5102], ["O", "8d", 0.1065, 0.3134, 0.9839], ["O", "8d", 0.233, 0.403, 0.3325], ["O", "8d", 0.2414, 0.4073, 0.6863], ["O", "8d", 0.2486, 0.0342, 0.503]], "relaxed_in": "r²SCAN", "starting_structure": "a measured one from the Crystallography Open Database"}, "ground_state": {"method": "r²SCAN", "program": "our DFT code", "energy_above_hull_meV_per_atom": 0, "magnetic_order_without_4f_moments": "none"}, "notes_on_the_results": {"notes": ["In 10²¹ V/m², Vzz comes out as −12.3 (asymmetry 0.56) at Ho. That isn't given as a value, since the 4f electrons are frozen as a round shell, which leaves out their own gradient.", "Where the asymmetry is near 1, Vzz's sign and axis say little."]}, "run_times": {"this_property": ["Our DFT code, r²SCAN single point with electric field gradients (48 atoms, 48 k-points): 26 s on 16 vCPUs (AMD EPYC)."]}}